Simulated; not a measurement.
{"formula": "Ho3Ru4Si12", "space_group": "Cmce", "property": "Mössbauer parameters", "of": {"nucleus": "99Ru"}, "method": {"name": "r²SCAN", "program": "our DFT code", "known_error": "In our tests its isomer shifts missed 11 measured ones by 0.06 mm/s on average, of a range of 1.9."}, "notes": ["The parameters are for atoms at rest. Velocities are for the γ ray of 89.4 keV. The coupling is eQVzz, for the excited level's tabulated quadrupole moment Q of +231 mb (Stone, IAEA, INDC(NDS)-0833, 2021). A site's number counts its element's sites in the structure's order.", "The isomer shift is against Ru metal, from the density at the nucleus by a straight line that is fitted to the measured shifts of 11 sites. Four of those are complex ions, which we calculated in salts of our own choice. We haven't compared this nucleus's calculated couplings with measured ones. Any hyperfine field from the 4f moments of Ho is left out.", "Where the asymmetry is near 1, the signs and Vzz's axis say little.", "The remaining notes are on the crystal's structure and ground state.", "Ho is calculated as trivalent, with its 4f electrons held in the core, so their moment and levels are left out. Its PAW file is pslibrary's, regenerated with an added f projector that was set by agreement with VASP."], "structure": {"cell": {"a": 18.423, "b": 8.083, "c": 8.087}, "sites": [["Ho", "4a", 0, 0, 0], ["Ho", "8e", 0.25, 0.2468, 0.25], ["Ru", "8d", 0.1691, 0, 0], ["Ru", "8f", 0, 0.1272, 0.6274], ["Si", "8d", 0.2945, 0, 0], ["Si", "8f", 0, 0.1663, 0.334], ["Si", "16g", 0.1172, 0.0041, 0.7274], ["Si", "16g", 0.1172, 0.2275, 0.5054]], "relaxed_in": "r²SCAN", "starting_structure": "a calculated one from the Materials Project"}, "values": {"sites": {"Ru1": {"isomer_shift_mm_per_s": -0.26, "quadrupole_coupling_mm_per_s": -0.31, "Vzz_1e21_V_per_m2": -3.97, "asymmetry": 0.27, "Vzz_axis": "along a (towards a neighbouring Si)"}, "Ru2": {"isomer_shift_mm_per_s": -0.28, "quadrupole_coupling_mm_per_s": 0.32, "Vzz_1e21_V_per_m2": 4.14, "asymmetry": 0.85, "Vzz_axis": "at 90° to its shortest bond (to Si)"}}, "mean_isomer_shift_mm_per_s": -0.27}, "ground_state": {"method": "r²SCAN", "program": "our DFT code", "energy_above_hull_meV_per_atom": 4, "magnetic_order_without_4f_moments": "none"}, "notes_on_the_results": {"notes": ["By Löwdin's projections, Ru1's d orbitals hold 7.61 electrons, and dxy + dx²−y² − (dxz + dyz)/2 − dz² is −0.10, with z along the axis of Vzz; Ru2's d orbitals hold 7.61 electrons, and dxy + dx²−y² − (dxz + dyz)/2 − dz² is +0.08, with z along the axis of Vzz. These counts move charge from anions to cations, so they compare only between sites with like neighbours, and to about 0.03 electron. A positive imbalance makes Vzz more positive, but uneven p orbitals, which aren't counted, often outweigh it."]}, "run_times": {"this_property": ["Our DFT code, r²SCAN single point with electric field gradients, 2 runs (38 atoms): 18 s (90 k-points) and 35 s (200 k-points) on 16 vCPUs (AMD EPYC).", "Our DFT code, r²SCAN single point (38 atoms, 144 k-points): 39 s on 16 vCPUs (AMD EPYC).", "Together these used 25 vCPU-minutes."]}}